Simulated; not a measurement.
{"formula": "AgCoO2", "space_group": "P6_3/mmc", "property": "point defect", "of": {"defect": "Cd on Ag's site", "site": ["Ag", "2a", 0, 0, 0]}, "method": {"name": "HSE06 supercell at one k-point, with the atoms held where r²SCAN left them after a search in PBEsol, and corrected for its size", "program": "VASP 6.6.1, with our DFT code for the band gap and the permittivities, and pydefect 0.10.1 for the correction"}, "notes": ["Only the nearest neighbours are listed, so longer bonds may be left out. The host's Co may turn high-spin beside a defect, which wasn't sought, so lower states may have been missed.", "HSE06 may make the gap of a non-magnetic compound of Co far too wide, as it does pyrite's by over 1 eV, so levels may lie nearer one edge or both than is given.", "The remaining notes are on the crystal's structure and ground state.", "r²SCAN puts Cu's and Ag's filled d levels too high, so such a compound's gap is typically 0.8 to 1.5 eV too narrow, and can close."], "caution": "Some of these results are doubtful; see the notes after them.", "values": {"host_band_gap_eV": 2.76, "stable_charges": [1, 0], "further_charges_may_be_stable": true, "transition_levels": [{"charges": "+1/0", "above_valence_band_eV": 1.96, "below_conduction_band_eV": 0.8}]}, "structure": {"cell": {"a": 2.859, "c": 24.565}, "sites": [["Ag", "2a", 0, 0, 0], ["Ag", "2c", "1/3", "2/3", 0.25], ["Co", "4f", "1/3", "2/3", 0.625], ["O", "4e", 0, 0, 0.0861], ["O", "4f", "1/3", "2/3", 0.1639]], "relaxed_in": "r²SCAN", "starting_structure": "a calculated one from the Materials Project"}, "ground_state": {"method": "r²SCAN", "program": "our DFT code", "energy_above_hull_meV_per_atom": 0, "magnetic_order": "none"}, "notes_on_the_results": {"notes": ["Charges from +1 to −1 were calculated, in a supercell of 144 atoms whose images lie 8.6 Å apart. There, at one mean-value k-point, away from Γ, VASP relaxed eight defect structures with PBEsol, and then, with r²SCAN, the best at each charge that the defect held. A relaxation stops, often at its first step in the second functional, once it is predicted to gain under 4 meV more in the first or 8 meV in the second, and that gain is counted. One that runs out of steps may have up to 50 meV left. The size correction (after Kumagai and Oba) uses a static permittivity of 11.2 to 13.1 by axis. Of two sites it is on the one that is lowest at a charge of +1, by 0.00 eV in PBEsol. Its other charges were started only there, and on another site its levels may differ.", "VASP then ran HSE06 on three of the defect's structures and on the perfect cell, with the atoms held. Those are the states that were stable in r²SCAN or might become so, and the hybrid hasn't tested any other charge. The valence-band top is the perfect cell's highest level, moved by r²SCAN's step from its k-point to the true top, and the gap of 2.8 eV is HSE06's by our DFT code.", "A charge of −1 isn't counted, since its last carriers may belong to the host, and stay near the defect only in so small a cell. But it may be a real state of the defect.", "As the Fermi level rises through the gap, the defect's charge seems to go from +1 to 0, then −1. (+1/0) lies 1.96 eV above the valence-band top and 0.80 eV below the conduction-band bottom. (0/−1) isn't settled, and came out 2.55 eV above the valence-band top and 0.21 eV below the conduction-band bottom.", "Counting from the valence-band top, the study from r²SCAN's energies, in the same gap, has (+1/0) at 2.08 eV. Not all of that study's levels are settled.", "At a charge of +1, it has 2 O at 2.13 Å, where Ag had 2 O at 2.12 Å. At a charge of 0, with one unpaired electron and 37% of the atoms' spin on one Cd and two O, it has 2 O at 2.18 Å, where Ag had 2 O at 2.12 Å. At a charge of −1, it has 2 O at 2.19 Å, where Ag had 2 O at 2.12 Å.", "At a charge of −1, HSE06 leaves a force of 0.8 eV/Å, net of any in the perfect cell, on an atom, so that state might gain up to some tenths of an eV by relaxing.", "This method has missed carriers that trap themselves on low-spin Co in its oxides, so it may miss one on Co here, and a level near a band edge may in truth be deeper. At a charge of −1 the extra electrons spread widely from each of the search's usual starting structures that settled in PBEsol, whose conduction band lies too low. So two distorted starting structures were relaxed again at a k-point where that band lies 0.44 eV higher. None gave a settled structure with those electrons localised in the gap. A DX centre isn't ruled out."], "on_the_method": {"known_error": "Twenty donors' levels were 0.13 eV from measured ones on average, but the eight deeper than 0.1 eV were 0.3 off and the worst 1.2."}}, "run_times": {"this_property": ["Our DFT code, r²SCAN single point (16 atoms, 64 k-points): 5 s on 4 vCPUs (AMD EPYC).", "Our DFT code, HSE06 single point with band energies (16 atoms, 200 k-points, bands at 4 k-points): 2.2 min on 16 vCPUs (Intel Xeon).", "Our DFT code, r²SCAN single point with band energies (16 atoms, 200 k-points, bands at 4 k-points): 9 s on 4 vCPUs (AMD EPYC).", "Our DFT code, r²SCAN DFPT Γ-point phonons, permittivity and Born charges with their ground state (16 atoms, 242 k-points, further k-points of its own for the field's response): 3.3 min on 16 vCPUs (Intel Xeon).", "pydefect, finite-size charge corrections, 10 runs: 2 to 4 s each on 4 vCPUs, summing to 24 s.", "Its runs, timed or not, include those on the perfect crystal, and the semilocal search for the defect's structures."]}}